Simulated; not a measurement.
{"material": "amorphous Sn₇₄In₁₉Si₇ oxide", "nominal_atomic_percent": {"In": 6.54, "O": 65.58, "Si": 2.41, "Sn": 25.47}, "how_its_cells_were_made": "The learned potential PET-MAD-S 1.6 cooled 6 melts of about 99 atoms (starting temperature 3100 to 3700 K) at 69 to 82 K/ps, with its pressure corrected to DFT's, to 45% of their starting temperature, and then to 300 K in a few ps. VASP, in r²SCAN+rVV10 without spin, then relaxed each glass's atoms and volume at 0 K. Springs kept the hot anions from pairing. So fast a quench leaves more disorder than a real glass has, and the composition may really crystallise or unmix.", "cells": 6, "density": {"method": "The volume that VASP's r²SCAN+rVV10 gave after the learned potential's quench.", "known_error": "It was 4% from the measured density (root mean square) in 45 oxide glasses and dense films.", "g_per_cm3": 6.32}, "thermal_conductivity": {"method": "Calculated by the harmonic theory of Allen and Feldman, in r²SCAN+rVV10 without spin, by our plane-wave PAW DFT code. That relaxed each cell's atoms again at its volume, to 0.003 eV/Å, and found its force constants by perturbation theory, at 500 eV and Γ. They were interpolated to 4×4×4 wavevectors, with the long-ranged forces of the Born charges. A mode's diffusivity sums its couplings to the others by the heat flux, and we gave that sum's delta function a Gaussian's standard deviation of 1 to 1.2 meV, which is four spacings of the lower half of the modes. The modes have Bose–Einstein statistics, and the structure is frozen at every temperature. Anharmonicity, the long free paths of sound waves, any electrons' heat and a film's interfaces are left out.", "known_error": "It usually reads low, and it failed its check on films. For about 55 bulk oxide glasses at room temperature, it gave a median 0.8 of the measured value, and 0.65 to 1.1 for eight in ten. About a quarter of those were measured as diffusivities, which we multiplied by our own heat capacities. For 19 oxide and nitride films the median was 0.8 too, but that range was 0.5 to 1.6, and it predicted the changes between one laboratory's films no better than assuming none. In–Zn and In–Ga–Zn oxides read 0.45 to 0.75, and no oxide of Hf or Zr could be checked. Other temperatures are nearly unchecked, and the cold values can be much lower still, as Si₃N₄'s was at 100 K.", "numerical_tests": "In tests on three to fourteen oxide cells each, other k-points, a higher cutoff or HSE06 moved the value at 300 K by under 2%. Twice the atoms moved Al₂O₃'s by 2%, and SiO₂'s by −1 ± 8%. VASP's force constants, with our own sum, agreed within 3% in two cells.", "at_300_k_w_per_m_k": 0.754, "its_standard_error_over_the_cells": 0.01, "by_cell_at_300_k_w_per_m_k": {"1": 0.751, "2": 0.77, "3": 0.768, "4": 0.766, "5": 0.708, "6": 0.764}, "thermal_diffusivity_at_300_k_mm2_per_s": 0.313, "by_temperature_w_per_m_k": {"100 K": 0.413, "150 K": 0.548, "200 K": 0.642, "250 K": 0.708, "300 K": 0.754, "400 K": 0.812, "500 K": 0.844, "600 K": 0.863}}, "minimum_thermal_conductivity": {"method": "Cahill and Pohl's formula, for comparison, with the speeds of sound from Voigt's averages of VASP's r²SCAN+rVV10 elastic constants. For those a learned potential proposed how the ions follow a strain.", "known_error": "For about 75 oxides and nitrides, the value at 300 K was a median 1.0 times the measured one, and 0.7 to 1.6 for eight in ten. Such cells' Young's moduli average about a fifth under the measured ones, so the speeds are probably a tenth low.", "longitudinal_and_transverse_speeds_km_per_s": [5.21, 2.65], "at_300_k_w_per_m_k": 0.95, "at_high_temperature_w_per_m_k": 1.1}, "thermodynamics": {"method": "Our harmonic sums over the same r²SCAN+rVV10 modes of our DFT code, at constant volume.", "known_error": "They weren't checked against measurements. They leave out anharmonicity, expansion, the glass transition and the configurational entropy.", "heat_capacity_j_per_g_k": {"100 K": 0.16, "150 K": 0.238, "200 K": 0.3, "250 K": 0.346, "300 K": 0.381, "400 K": 0.426, "500 K": 0.453, "600 K": 0.469}, "vibrational_entropy_at_300_k_j_per_k_and_mole_of_atoms": 19.6, "zero_point_energy_mev_per_atom": 70.2}, "vibrations": {"method": "Our sums over the same harmonic r²SCAN+rVV10 modes and Allen–Feldman diffusivities of our DFT code, with the cells pooled. A participation ratio is 1 where all atoms share a mode's energy equally.", "known_error": "They weren't checked against measurements. In four cells of various glasses, VASP's wavenumbers agreed within about 5 cm⁻¹ (root mean square). So small a cell describes the lowest band poorly, and overstates a localised mode's participation ratio.", "columns": ["per cent of the modes", "their mean diffusivity in mm²/s", "per cent of the conductivity at 300 K", "their mean participation ratio at Γ", "per cent of the infrared intensity at Γ, by the Born charges of every cell"], "by_wavenumber_per_cm": {"0 to 100": [8.8, 0.582, 21.8, 0.26, 1.3], "100 to 200": [19.4, 0.409, 32.6, 0.34, 5.7], "200 to 300": [17.1, 0.276, 18.1, 0.38, 14.0], "300 to 400": [11.5, 0.191, 7.5, 0.28, 15.0], "400 to 500": [12.4, 0.22, 8.0, 0.26, 19.4], "500 to 600": [11.2, 0.242, 6.7, 0.25, 19.6], "600 to 700": [9.6, 0.208, 4.1, 0.2, 11.2], "700 to 800": [6.3, 0.103, 1.1, 0.09, 5.4], "800 to 900": [1.9, 0.039, 0.1, 0.04, 3.0], "900 to 1000": [1.1, 0.026, 0.0, 0.04, 2.7], "1000 to 1100": [0.6, 0.036, 0.0, 0.03, 2.3], "1100 to 1200": [0.1, 0.04, 0.0, 0.02, 0.5]}}, "dielectric_response": {"method": "Perturbation theory in r²SCAN+rVV10 by our DFT code, on a shifted 2×2×2 mesh, with the ions' part from the harmonic modes at Γ. One soft mode can dominate that part in a cell, so these are medians over every cell.", "known_error": "These weren't themselves checked against measurements. In 356 oxide cells both constants were a median 2% above those of a method in VASP, whose static constant erred by about 25% against measured oxides. That one was 1.6 to 1.8 times too high for five of nine films with much La or Zr, and only 0.4 to 0.6 of the four highest measured constants, those of Nb₂O₅, SrTa₂O₆, LaLuO₃ and a bismuth borate.", "electronic_dielectric_constant": 4.18, "static_dielectric_constant": 13.9, "mean_born_charges_e": {"In": 3.39, "O": -2.05, "Si": 3.43, "Sn": 4.1}}, "run_times": ["r²SCAN+rVV10 relaxation, perturbation theory with a field and Allen–Feldman sums in our DFT code, 6 runs (96 to 104 atoms): 578 to 776 s each on 16 vCPUs (AMD EPYC)."]}